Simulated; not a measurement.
{"formula": "NbRu5Ga4", "space_group": "P4/mmm", "property": "Bader charges", "method": {"name": "r²SCAN, with Bader's analysis of the density", "program": "our DFT code", "known_error": "In our tests on over 100 crystals, our DFT code's and VASP's mean charges of an element differed by 0.01 e in the median, and by about 0.3 e at most, in perchlorates, where our DFT code's match a calculation with all the electrons."}, "notes": ["Sites are numbered by element in the order of the structure's list, and are given only where an element's atoms differ by 0.05 e or more.", "A Bader charge is not an oxidation state: in a salt it's usually smaller, and in an alloy it also counts how the atoms share the space.", "Our own script averages the atoms' charges, and gives any maximum of the density on a bond between two like atoms of a non-metal or metalloid to those atoms.", "Electrons between the atoms, as in an electride, count as an atom's unless the density has a maximum there."], "caution": "The crystal's structure or ground state is in some doubt; see the notes after the results.", "structure": {"cell": {"a": 3.065, "c": 14.905}, "sites": [["Nb", "1a", 0, 0, 0], ["Ru", "1d", 0.5, 0.5, 0.5], ["Ru", "2h", 0.5, 0.5, 0.1033], ["Ru", "2h", 0.5, 0.5, 0.3008], ["Ga", "2g", 0, 0, 0.2076], ["Ga", "2g", 0, 0, 0.4018]], "relaxed_in": "r²SCAN", "starting_structure": "a calculated one from the Alexandria database"}, "values": {"mean_charges_e": {"Nb": 1.33, "Ru": -0.68, "Ga": 0.52}, "charges_of_unlike_sites_e": {"Ru1": -0.58, "Ru2": -0.84, "Ru3": -0.59, "Ga1": 0.5, "Ga2": 0.55}, "mean_basin_volumes_Å3": {"Nb": 11.9, "Ru": 16.7, "Ga": 11.2}}, "ground_state": {"method": "r²SCAN", "program": "our DFT code", "energy_above_hull_meV_per_atom": 68, "magnetic_order": "antiferromagnetic", "kind_of_order_is_decided_in_this_method": false}, "notes_on_the_results": {"notes": ["The remaining notes are on the crystal's structure and ground state.", "The magnetic order is undecided, since the lowest states are too close to rank with confidence. Only some starts reach its moments, and DFT often gives such a metal moments that the real one lacks, so this one's may not be real."]}, "run_times": {"this_property": ["Our DFT code, r²SCAN single point with Bader charges (20 atoms, 338 k-points, spin-polarised): 2.0 min on 16 vCPUs (AMD EPYC)."]}}